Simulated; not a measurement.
{"subject": "Segregation of Ta to the coincidence interface of Cu(111) with O-terminated α-quartz SiO2(0001)", "series": ["Guests at the coincidence interface of Cu(111) with O-terminated α-quartz SiO2(0001), in which the guest changes", "Ta at the interfaces of Cu (fcc), in which the other material or the faces that meet changes"], "method": "Plane-wave PAW r²SCAN, at a cutoff of 540 eV, with no spin–orbit coupling, zero-point energy or entropy. The periodic cell has 138 sites and one guest for every 0.66 nm² of the interface, 8.8 Å from its images. Its size is fixed, and its second interface, whose atoms are held, is 14.3 Å away across the Cu. The learned potential PET-MAD proposed forms at the interface from 24 starts, and from more in a second search. r²SCAN relaxed 5 of those forms, mostly the likeliest to be lowest. The perfect crystal, in a cell of 108 sites, was searched likewise. The starts had the guest both on sites and in holes, and an atom that it replaces goes to the perfect crystal. A guest beside a vacancy wasn't tried, and a large one may lie lower there. Nor was it tried on the sites of the SiO2 or inside that, where it may lie lower. Relaxations ran to 0.015 eV/Å, looser than the program's default, on 6 k-points with a Gaussian smearing of 0.25 eV. Each energy is a single point on 36 k-points, at a smearing of 0.15 eV, with a search for lower electronic states, extrapolated to no smearing. In those the program solves a few k-points and interpolates to the rest, which isn't its default, and the search's trials take a coarser mesh. The other cells' meshes are about as dense. The other methods are such single points on r²SCAN's lowest structures, scaled to their own volume of Cu: PBEsol (510 eV, lengths × 0.9964) and RPBE (510 eV, lengths × 1.0269). Neighbours are an element's atoms up to 1.25 times as far as its nearest. A segregation energy is a form's energy less that of the guest's lowest form in the perfect crystal, so a negative one means that the interface binds it. Whether the guest would dissolve or precipitate isn't tested.", "known_errors": "In our tests on 6 cases at interfaces, twice the area moved the lowest segregation energy by 0.04 eV on average (8% of the mean size, and at most 0.11 eV), and the change in the work of separation by 0.07 eV on average (8% of the mean size, and at most 0.18 eV). Harder searches on other potentials found a form over 0.05 eV lower, in the bulk or at the interface, in none of 20 random cases, and on the faces in 4 of 20. None of those tests had a compound wire or SiO2. ", "lab_check": "Too few measurements could be compared to pass or fail our segregation energies at interfaces. Against the only one, a loosely measured enthalpy at Al's interface with Al₂O₃, r²SCAN bound the guest too weakly, by 57% of the measured size.", "clean_interface": {"method": "r²SCAN", "surface_cells_of_wire_and_partner": [4, 1], "angle_between_their_shortest_lattice_vectors_deg": 0.0, "wire_strain_percent": 0, "partner_principal_strains_percent": [2.8, 2.8], "wire_thickness_A": 14.3, "partner_thickness_A": 10.9, "wire_atoms_in_a_full_layer": 12, "wire_atoms_added_at_the_interface": 3, "wires_outer_layers": [{"atoms": 3, "spacing_from_the_partners_first_layer_A": 0.12}, {"atoms": 12, "spacing_from_the_partners_first_layer_A": 2.1}], "pairs_across_the_interface": {"Cu-O": {"shortest_A": 1.81, "within_2.38_A": {"pairs_per_nm2": 18.1, "mean_A": 1.93}}, "Cu-Si": {"shortest_A": 2.73, "within_2.92_A": {"pairs_per_nm2": 9.0, "mean_A": 2.76}}}, "work_of_separation_J_m2": 4.25, "parted_face": "The faces keep the interface's own arrangement or number of atoms, so they aren't both perfect.", "work_of_adhesion_against_a_perfect_face_J_m2": 3.77, "work_of_parting_one_layer_within_the_wire_J_m2": 3.17, "bonds_that_the_partners_bare_face_formed_A": {"O-O": [1.61, 1.61, 1.61]}, "found_by": "learned potentials' searches over translations and the number of the wire's atoms, with the lowest forms relaxed in r²SCAN. The orientation and termination were chosen, and the interface was kept sharp."}, "doubts": ["Some of these results are doubtful; see the notes after them."], "in_the_perfect_crystal": [{"form": "in place of Cu", "r²SCAN": {"site_without_the_guest": {"neighbours": "12 Cu at a mean 2.53 Å", "Voronoi_volume_A3": 11.4}, "guest_to_neighbours_A": {"Cu": [2.59, 2.59, 2.59, 2.59, 2.59, 2.59, 2.59, 2.59, 2.59, 2.59, 2.59, 2.59]}, "guest_Voronoi_volume_A3": 12.3, "largest_move_of_the_host_A": 0.06, "guest_Bader_charge_e": 1.17, "guest_Hirshfeld_moment_muB": 0.0}, "PBEsol": {"guest_Hirshfeld_moment_muB": 0.0}, "RPBE": {"guest_Hirshfeld_moment_muB": 0.0}}], "at_the_interface": [{"form": "in place of Cu, 0.9 Å from the plane, towards the SiO2 (the roomiest site)", "such_places_per_nm2": 4.52, "r²SCAN": {"site_without_the_guest": {"neighbours": "2 O at a mean 1.81 Å and 4 Cu at a mean 2.66 Å", "Voronoi_volume_A3": 13.3}, "guest_off_that_site_A": 1.42, "guest_to_neighbours_A": {"O": [1.83, 1.95, 1.99, 2.23], "Cu": [2.45, 3.04]}, "guest_Voronoi_volume_A3": 11.5, "largest_move_of_the_host_A": 0.93, "guest_Bader_charge_e": 2.38, "guest_Hirshfeld_moment_muB": 0.0, "segregation_energy_eV": -2.93}, "PBEsol": {"guest_Hirshfeld_moment_muB": 0.0}, "RPBE": {"guest_Hirshfeld_moment_muB": 0.0}}, {"form": "interstitial, with an atom of Cu pushed out of its site, 1.0 Å from the plane, towards the SiO2", "such_places_per_nm2": 4.52, "r²SCAN": {"site_without_the_guest": {"neighbours": "2 O at a mean 1.81 Å and 4 Cu at a mean 2.66 Å", "Voronoi_volume_A3": 13.3}, "guest_to_the_pushed_atom_A": 3.44, "guest_off_that_site_A": 1.56, "guest_to_neighbours_A": {"O": [1.82, 1.95, 2.0, 2.25], "Cu": [2.48, 3.02, 3.06]}, "guest_Voronoi_volume_A3": 11.6, "largest_move_of_the_host_but_for_the_pushed_atom_A": 1.06, "guest_Bader_charge_e": 2.38, "guest_Hirshfeld_moment_muB": 0.0, "segregation_energy_eV": -2.47}}, {"form": "in place of Cu, 0.2 Å from the plane", "such_places_per_nm2": 4.52, "r²SCAN": {"site_without_the_guest": {"neighbours": "10 Cu at a mean 2.50 Å and 4 O at a mean 3.39 Å", "Voronoi_volume_A3": 12.9}, "guest_off_that_site_A": 1.25, "guest_to_neighbours_A": {"O": [1.93, 1.96], "Cu": [2.52, 2.65, 2.72, 2.72, 2.82, 2.9, 2.9]}, "guest_Voronoi_volume_A3": 13.5, "largest_move_of_the_host_A": 1.92, "guest_Bader_charge_e": 1.85, "guest_Hirshfeld_moment_muB": 0.0, "segregation_energy_eV": -1.66}}], "lowest_form": {"segregation_energy_eV": {"r²SCAN": -2.93, "PBEsol": -2.82, "RPBE": -2.68}, "agreement": "The methods agree on the sign. In r²SCAN, PBEsol and RPBE the interface binds the guest. They span 0.25 eV, or 9% of the largest."}, "cohesion": {"method": "The cell is parted between its two materials by 13 Å of vacuum, with a dipole correction, and relaxed. The change in the work of separation is the guest's energy on the faces less that in its lowest form at the interface (Rice and Wang's measure), so a positive one strengthens it and a negative one embrittles it. This is ideal brittle parting, with no plasticity, and it matters only as far as the guest gathers there. r²SCAN relaxed 3 of the potential's forms on the faces. The two materials stay joined at the cell's second interface.", "lab_check": "This sort missed its lab check, of the sign of a guest's effect on adhesion. With the guest in the lowest form that counted on either face, r²SCAN (in some cases r²SCAN+rVV10) had the right sign in 12 of 13 cases where it lowers a measured adhesion, and in 6 of 11 where it raises one (3 of 11 before we found values on oxides' faces unsound, and stopped counting them). With the guest kept on the wire's face those were 9 of 13 and 9 of 11. Most of the measurements are loose, and a bare face can be far more reactive than a real one.", "doubts": ["The bare oxygen-rich face is far more reactive than a real one, and the lowest way of pairing its oxygens wasn't searched for.", "Some of these results are doubtful; see the notes after them."], "with_the_guest_on_the_face_of_the_wire": {"form": "in place of Cu, 1.9 Å beneath the outermost plane of the face of Cu, which is only of adatoms", "r²SCAN": {"site_without_the_guest": {"neighbours": "12 Cu at a mean 2.51 Å", "Voronoi_volume_A3": 11.1}, "guest_to_neighbours_A": {"Cu": [2.49, 2.49, 2.49, 2.58, 2.58, 2.59, 2.6, 2.6, 2.6, 2.6, 2.6, 2.6]}, "guest_Voronoi_volume_A3": 12.0, "largest_move_of_the_host_A": 0.17, "guest_Bader_charge_e": 1.2, "guest_Hirshfeld_moment_muB": 0.0, "change_in_work_function_eV": -0.11, "segregation_energy_eV": -0.85}, "PBEsol": {"guest_Hirshfeld_moment_muB": 0.0}, "RPBE": {"guest_Hirshfeld_moment_muB": 0.0}, "change_in_work_of_separation_eV_per_guest": {"r²SCAN": 2.08, "PBEsol": 1.98, "RPBE": 1.84}, "at_this_coverage": {"r²SCAN": {"J_m2": 0.5, "percent_of_the_clean_work": 11.8}}, "agreement": "The methods agree on the sign. In r²SCAN, PBEsol and RPBE it raises the work of this parting, which may not be the easiest. They span 0.24 eV, or 12% of the largest."}, "with_the_guest_on_the_face_of_the_other_material": "No value is given. That parting may be the easier one.", "notes_on_the_results": {"doubts": ["The clean Cu parts more easily within itself, so this isn't where the joint would break, and its own atoms may also gain by staying on the other face."]}}, "structure": {"about": "The lowest form at the interface, relaxed in r²SCAN, in Å, from the guest outwards. The interface is normal to z.", "cell": [[7.585, 4.379, 0.0], [-7.585, 4.379, 0.0], [0.928, 1.624, 25.148]], "atoms": "Ta 0.00 0.00 0.00; O 0.26 1.80 0.18; O -1.91 -0.04 0.37; O 1.85 -0.35 0.63; O -0.53 -1.57 1.49; Cu -0.46 -0.29 -2.39; Si -2.21 -1.51 1.02; Cu 0.79 1.89 -2.24; Cu 2.04 -0.25 -2.27; Si 0.22 3.16 1.10; Si 0.40 -1.78 2.87; Si 2.78 -1.61 1.15; Cu 0.73 -2.41 -2.30; Cu -1.74 1.90 -2.30; Cu 3.40 0.75 -0.41; O -2.55 -2.63 -0.05; Cu -1.80 -2.46 -2.07; O -0.86 2.82 2.25; O 0.46 -0.38 3.67; O 1.87 -2.23 2.37; Cu -2.98 -0.25 -2.31; O 1.72 3.31 1.71; O -3.26 -1.56 2.24; O 2.33 1.49 3.46; Cu 0.80 0.46 -4.38; Cu 3.28 1.95 -2.42; Cu 3.29 -2.48 -2.09; O 4.16 -1.02 1.73; O -2.80 1.49 3.46; O -0.30 -3.00 3.60; Cu -0.50 -1.76 -4.33; Cu -1.73 0.46 -4.35; Si -2.35 2.92 2.86; Si 1.32 0.75 4.50; O -4.53 1.71 -0.01; Si 2.81 2.90 2.84; Cu -0.47 2.66 -4.25; Cu 2.05 -1.75 -4.27; Cu 4.55 -0.32 -2.30; O 0.32 1.85 5.14; Cu 3.32 0.43 -4.34; Cu 2.03 2.64 -4.37; Cu -2.97 -1.74 -4.31; Cu 0.76 -3.93 -4.29; Si -3.75 0.80 4.59; Cu -5.53 -0.31 -2.37; O 2.19 0.04 5.64; Cu -4.26 0.47 -4.29; O -4.73 -0.32 3.96; Cu -6.14 0.82 -0.30; O -2.23 -2.46 5.26; O -2.80 0.10 5.68; O 2.87 -2.46 5.22; Cu 4.55 -1.76 -4.27; Cu 0.79 -1.04 -6.36; Cu -0.47 1.19 -6.37; O 5.26 -0.32 3.99; Cu -1.73 -1.02 -6.38; Cu 2.07 1.17 -6.39; Si -2.35 -1.29 6.37; Si 0.16 2.96 6.34; Si 2.70 -1.31 6.36; Cu -3.01 1.17 -6.36; Cu -0.48 -3.23 -6.35; O -0.90 -1.07 7.01; Cu 5.86 0.46 -4.20; O -0.38 4.37 5.74; Cu 0.78 3.36 -6.36; Cu 3.31 -1.04 -6.35; Cu 2.05 -3.22 -6.35; Cu 7.12 -0.26 -2.07; O 7.44 -0.03 0.11; Cu -4.25 -1.02 -6.35; O 1.60 -1.82 7.41; O -0.95 2.46 7.40; Si 6.26 0.74 4.69; O 1.60 3.23 6.99; Cu 4.60 1.16 -6.34; O 4.14 -1.05 7.02; Si 0.16 -1.58 8.12; Cu -0.47 -0.30 -8.41; Cu 5.84 -1.02 -6.30; Cu 0.80 1.89 -8.42; Cu 2.05 -0.31 -8.42; Cu -1.74 1.89 -8.41; Cu 0.79 -2.50 -8.41; O 4.14 2.59 7.42; Si -2.37 2.80 8.12; Cu -1.74 -2.50 -8.41; Cu -3.00 -0.30 -8.42; Si 2.69 2.80 8.12; O 0.35 -0.41 9.26; O 2.21 1.48 8.92; Cu 3.31 -2.50 -8.41; O -0.32 -2.90 8.92; O -2.85 1.48 8.92; Cu 4.59 -0.31 -8.38; Cu -0.48 -4.69 -8.41; Cu -4.25 -2.49 -8.41; Cu -5.53 -0.31 -8.40; Cu 0.53 1.33 10.28; O -4.71 -0.41 9.26; Cu 0.79 0.41 -10.47; Cu -1.72 0.41 -10.44; Cu -0.47 -1.78 -10.46; O 5.41 -0.41 9.26; Cu -0.87 -0.92 10.72; Cu -0.47 2.60 -10.47; Cu 1.74 -0.95 10.63; Cu 2.06 -1.78 -10.47; Cu -2.00 1.24 10.65; Cu 3.33 0.41 -10.44; Cu -2.99 -1.78 -10.48; Cu 0.52 -3.14 10.65; Cu 3.05 1.24 10.65; Cu -3.32 -0.95 10.63; Cu -0.79 3.43 10.63; Cu 0.80 -3.97 -10.44; Cu -4.28 0.41 -10.46; Cu -4.53 1.33 10.28; Cu -1.75 -3.97 -10.46; Cu 1.66 3.46 10.72; Cu 4.19 -0.92 10.72; Cu 4.58 -1.77 -10.46; Cu 5.59 1.33 10.28; Cu -5.52 -1.77 -10.47; Cu 0.79 -1.06 -12.53; Cu -0.49 1.11 -12.54; Cu -1.71 -1.04 -12.52; Cu 2.07 1.11 -12.46; Cu -2.99 1.12 -12.46; Cu -0.47 -3.27 -12.46; Cu 3.35 -1.04 -12.52; Cu 2.04 -3.28 -12.54; Cu -4.27 -1.06 -12.53; Cu -3.01 -3.28 -12.54; Cu 5.84 -1.06 -12.53; Cu -6.77 -1.04 -12.52"}, "notes_on_the_results": {"doubts": ["A form that counts at the interface moves three or more of the host's atoms by over 0.6 Å in this narrow cell, so its energy may depend on the coverage. "]}, "run_times": ["relaxations with the learned potential PET-MAD, which propose the guest's sites, 3 runs (108 to 138 atoms): 130 to 457 s each on 16 vCPUs (AMD EPYC, Intel Xeon).", "r²SCAN relaxation, 10 runs (108 to 138 atoms): 102 to 1,908 s each on 8 vCPUs (AMD EPYC, Intel Xeon).", "r²SCAN relaxation, 7 runs (108 to 139 atoms): 218 to 2,034 s each on 16 vCPUs (AMD EPYC, AMD EPYC 9755, Intel Xeon, Intel Xeon Platinum 8488C).", "r²SCAN single point, with a search for lower electronic states, in the DFT code, 2 runs (108 to 138 atoms): 44 s each on one H200.", "r²SCAN single point, with a search for lower electronic states, in the DFT code, 2 runs (108 to 138 atoms): 419 to 839 s each on 16 vCPUs (AMD EPYC).", "PBEsol stresses of the perfect crystal, for its lattice, in the DFT code (1 atoms): 4 s on 16 vCPUs (AMD EPYC).", "PBEsol single point, with a search for lower electronic states, in the DFT code (108 atoms): 597 s on 16 vCPUs (Intel Xeon).", "PBEsol single point, with a search for lower electronic states, in the DFT code (108 atoms): 24 s on one H200.", "RPBE stresses of the perfect crystal, for its lattice, in the DFT code (1 atoms): 5 s on 16 vCPUs (AMD EPYC).", "RPBE single point, with a search for lower electronic states, in the DFT code (108 atoms): 705 s on 16 vCPUs (Intel Xeon).", "RPBE single point, with a search for lower electronic states, in the DFT code, 3 runs (108 to 138 atoms): 30 to 48 s each on one H200.", "r²SCAN relaxation, 7 runs (138 atoms): 17 to 40 s each on one H100.", "r²SCAN single point, with a search for lower electronic states, in the DFT code, 5 runs (138 to 139 atoms): 31 to 53 s each on one H100.", "PBEsol single point, with a search for lower electronic states, in the DFT code, 5 runs (138 atoms): 28 to 54 s each on one H100.", "RPBE single point, with a search for lower electronic states, in the DFT code, 3 runs (138 atoms): 31 to 50 s each on one H100."]}